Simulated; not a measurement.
{"formula": "LiCdCoF6", "space_group": "C2/c", "property": "electric field gradients and quadrupole couplings", "method": {"name": "r²SCAN+U (U = 2.3 eV on Co)", "program": "dft", "known_error": "In our tests on 74 crystals, none a known magnet or with a U, 83 quadrupole couplings lay typically 10% from the measured ones, but small ones can be far off, and in four salts with nearly degenerate d orbitals Fe's Mössbauer splittings were mostly 1.6 to 3 times too large."}, "notes": ["The gradients are for atoms at rest. Vzz is the tensor's principal value of largest size. A coupling is the size of eQVzz/h, for the isotope's tabulated quadrupole moment Q (Stone, IAEA, INDC(NDS)-0833, 2021). A site's number counts its element's sites in the structure's order.", "The gradients are those of the magnetic state, whose order, uneven filling of the orbitals or slight distortion can give a site a gradient or an asymmetry that the structure's symmetry forbids. Where it makes a site's atoms differ, the largest is given. An NQR line leaves out the hyperfine field of that order, which would split it.", "The remaining notes are on the crystal's structure and ground state.", "In our tests on five chlorides and bromides, the gap in r²SCAN with a U was up to 1.5 eV too narrow. We have tested no fluoride, whose gap may be several eV too narrow.", "r²SCAN+U can choose the wrong magnetic order, or give one to a crystal that really has none.", "With a U, an order of the d orbitals can distort a crystal far more than it really does."], "caution": "The crystal's structure or ground state is in some doubt; see the notes after the results.", "values": {"sites": {"Li": {"Vzz_1e21_V_per_m2": -0.04, "asymmetry": 0.24, "isotope": "7Li", "quadrupole_coupling_size_MHz": 0.039, "highest_NQR_line_MHz": 0.02}, "Cd": {"Vzz_1e21_V_per_m2": -2.54, "asymmetry": 0.43}, "Co": {"Vzz_1e21_V_per_m2": 23.9, "asymmetry": 0.11, "Vzz_axis": "at 43° to its shortest bond (to F)", "isotope": "59Co", "quadrupole_coupling_size_MHz": 243, "highest_NQR_line_MHz": 52.0}, "F1": {"Vzz_1e21_V_per_m2": 8.78, "asymmetry": 0.66}, "F2": {"Vzz_1e21_V_per_m2": 8.7, "asymmetry": 0.45}, "F3": {"Vzz_1e21_V_per_m2": 8.61, "asymmetry": 0.49}}}, "structure": {"cell": {"a": 5.112, "b": 8.707, "c": 9.604, "beta": 90.04}, "sites": [["Li", "4e", 0, 0.3305, 0.25], ["Cd", "4a", 0, 0, 0], ["Co", "4e", 0, 0.6662, 0.25], ["F", "8f", 0.1451, 0.4938, 0.8618], ["F", "8f", 0.1698, 0.1846, 0.8625], ["F", "8f", 0.1853, 0.1737, 0.3622]], "relaxed_in": "r²SCAN+U (U = 2.3 eV on Co)", "starting_structure": "a calculated one from the Materials Project"}, "ground_state": {"method": "r²SCAN+U", "program": "dft", "energy_above_hull_meV_per_atom": 9, "magnetic_order": "antiferromagnetic"}, "notes_on_the_results": {"notes": ["By Löwdin's projections, Co's d orbitals hold 6.69 electrons, and dxy + dx²−y² − (dxz + dyz)/2 − dz² is +0.80, with z along the axis of Vzz. These counts move charge from anions to cations, so they compare only between sites with like neighbours, and to about 0.03 electron. A positive imbalance makes Vzz more positive, but uneven p orbitals, which aren't counted, often outweigh it.", "The remaining notes are on the crystal's structure and ground state.", "The crystal's relaxation began in space group P-31c with 18 atoms in the primitive cell, and didn't keep that symmetry.", "The electrons with a U may settle in several states, and this is the lowest that a search found in this cell."]}, "run_times": {"this_property": ["r²SCAN+U single point with electric field gradients (18 atoms, 180 k-points, spin-polarised): 36 s on 16 vCPUs (AMD EPYC).", "r²SCAN+U single point (18 atoms, 180 k-points, spin-polarised): 56 s on 16 vCPUs (AMD EPYC).", "Together these used 25 vCPU-minutes."]}}